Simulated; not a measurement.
{"formula": "Cs3Y3PuS8", "space_group": "R-3m", "property": "band gap", "method": {"name": "HSE06, without phonons or spin–orbit coupling", "program": "dft", "known_error": "We have no test on such magnets, and in our tests on four magnetic dioxides of actinides HSE06 missed the measured gap by 0.3 eV on average."}, "notes": ["The least direct gap is taken within one spin.", "Spin–orbit coupling, which is left out, splits a partly filled f shell, and may change this gap markedly.", "Coordinates of k are in the reciprocal axes of the conventional cell.", "The remaining notes are on the crystal's structure and ground state.", "A partly filled 5f shell has several states in r²SCAN, and a calculation can end in one that is up to 0.1 eV per atom above the lowest, with another gap and another ranking of the magnetic orders.", "r²SCAN puts the filled 5f levels of plutonium too high and the empty ones too low, so the real gap may be much wider than r²SCAN's.", "r²SCAN+rVV10 can choose the wrong magnetic order, or give one to a crystal that really has none."], "caution": "The crystal's structure or ground state is in some doubt; see the notes after the results.", "structure": {"cell": {"a": 8.047, "c": 24.391}, "sites": [["Cs", "9d", 0.5, 0, 0.5], ["Y", "9e", 0.5, 0, 0], ["Pu", "3a", 0, 0, 0], ["S", "6c", 0, 0, 0.273], ["S", "18h", 0.164, 0.836, 0.0595]], "relaxed_in": "r²SCAN+rVV10", "starting_structure": "a calculated one from the Alexandria database"}, "values": {"band_gap_eV": 1.99, "gap_type": "indirect", "valence_top_at": "Γ", "conduction_bottom_at": "zone-boundary point k = (0, 0.5, 1)", "least_direct_gap_eV": 2.12, "least_direct_gap_at": "zone-boundary point k = (0, 0, 1.5)", "band_gap_with_spin_orbit_eV": null}, "ground_state": {"method": "r²SCAN+rVV10", "program": "dft", "energy_above_hull_meV_per_atom": 8, "band_gap_eV": 0.84, "band_gap_with_spin_orbit_eV": 0.65, "magnetic_order": "ferromagnetic", "kind_of_order_is_decided_in_this_method": false}, "notes_on_the_results": {"notes": ["Both edges belong to the majority spin.", "HSE06 with spin–orbit coupling isn't set up here for magnets. The change that the coupling makes in r²SCAN+rVV10 would leave a gap of 1.79 eV, but what it does to this partly filled shell there needn't hold in HSE06.", "The remaining notes are on the crystal's structure and ground state.", "The ground state's moments on plutonium are the spins alone, without the orbital moments that spin–orbit coupling brings. The real moments on plutonium, and their order, may be quite different, or they may vanish.", "The magnetic order is undecided, since the lowest states are too close to rank with confidence.", "The gap depends on the order: in r²SCAN+rVV10 and on the same k-points, another state, with opposed spins and no net moment, has a gap that is 0.13 eV wider.", "A run with spin–orbit coupling can settle in several states, so it was started both afresh and from the saved density of a run without the coupling. The start from the density gives the values with the coupling, since it ended 30 meV per Pu atom below the fresh start, which had a gap of 0.95 eV. These starts can't rule out a still lower state. Each run that read the density was on the DFT code, and its time includes a repeat of the run that saved it."]}, "run_times": {"this_property": ["HSE06 single point with band energies, 2 runs (15 atoms, 16 k-points, bands at 4 k-points, spin-polarised): 7.6 to 10 min each on 16 vCPUs.", "PBEsol+U single point, 3 runs (15 atoms, 9 k-points, spin-polarised): 18 to 81 s each on 4 vCPUs (Intel Xeon), summing to 2.4 min.", "PBEsol+U search for the lowest filling of the orbitals (15 atoms, 9 k-points, spin-polarised, light settings): 2.8 min on 4 vCPUs (Intel Xeon).", "Together these used 5.1 vCPU-hours."]}}